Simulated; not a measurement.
{"formula": "Cs2LaGdO4", "space_group": "P-3m1", "property": "relaxed structure and formation energy", "method": {"name": "r²SCAN", "program": "dft", "known_error": "On oxides and halides in our tests, it missed measured formation enthalpies by 0.07 eV per atom and volumes by 1% on average. Its competing phases and elements may have used any of our builds. Put on one zero, their energies agreed within 0.13 meV per atom in nine of ten, but about one magnetic run in fifty ended in another state."}, "notes": ["A learned potential took the relaxation's first steps, and DFT finished it. No distortion of lower symmetry was looked for, except any that an order of spins or orbitals brings, so the crystal may be unstable against one.", "The hull is built from a list of measured and predicted phases of these elements, in the same method. Most of those were relaxed by a learned potential and then loosely by DFT, which in a few left the potential's cell as it was.", "A label such as O1 counts that element's sites, in the structure's order.", "Our list of phases has no other structure of this formula, so none was compared.", "Its gap is called direct or indirect in the zone of the magnetic cell, which is twice as large as the crystal's primitive cell and folds its bands.", "The gap in r²SCAN is typically 20 to 30% too narrow, by our tests.", "r²SCAN can choose the wrong magnetic order, or give one to a crystal that really has none."], "structure": {"cell": {"a": 3.678, "c": 13.742}, "sites": [["Cs", "2d", "1/3", "2/3", 0.2538], ["La", "1a", 0, 0, 0], ["Gd", "1b", 0, 0, 0.5], ["O", "2d", "1/3", "2/3", 0.5808], ["O", "2d", "1/3", "2/3", 0.9114]], "relaxed_in": "r²SCAN", "before_relaxation": {"source": "a calculated one from the Open Quantum Materials Database", "space_group": "P-3m1", "cell": {"a": 3.67, "c": 13.633}, "sites": [["Cs", "2d", "1/3", "2/3", 0.2542], ["La", "1a", 0, 0, 0], ["Gd", "1b", 0, 0, 0.5], ["O", "2d", "1/3", "2/3", 0.5816], ["O", "2d", "1/3", "2/3", 0.9112]]}}, "values": {"formation_energy_eV_per_atom": -2.79, "energy_above_hull_meV_per_atom": 16, "cohesive_energy_eV_per_atom": 5.37, "band_gap_eV": 3.28, "gap_is_direct": false, "least_direct_gap_eV": 3.3, "density_g_per_cm3": 6.46, "volume_Å3_per_atom": 20.13, "magnetic_order": "antiferromagnetic", "kind_of_order_is_decided_in_this_method": true, "net_moment_μB_per_formula_unit": 0.0, "dimensions_of_bonding": 3, "is_polar": false, "nearest_neighbours_Å": {"Gd–O": 2.4, "La–O": 2.45, "Cs–O": 3.11}, "neighbours": {"Cs": "6 O at 3.11 Å [distorted CsO₆ trigonal prism]", "La": "6 O at 2.45 Å [LaO₆ octahedron, angles 83 to 97°]", "Gd": "6 O at 2.40 Å [GdO₆ octahedron, angles 80 to 100°]", "O1": "3 Gd at 2.40 Å and 3 Cs at 3.11 Å", "O2": "3 La at 2.45 Å and 3 Cs at 3.11 Å"}, "shortest_distances_of_other_pairs_Å": {"Cs–Cs": 3.68, "La–La": 3.68, "Gd–Gd": 3.68, "Cs–Gd": 3.99}, "lowest_mixture_of_other_formulas": [{"formula": "CsGdO2", "space_group": "P6_3/mmc", "share_of_atoms": 0.5, "formation_energy_eV_per_atom": -2.81, "structure_is_from": "the Materials Project"}, {"formula": "CsLaO2", "space_group": "P6_3/mmc", "share_of_atoms": 0.5, "formation_energy_eV_per_atom": -2.801, "structure_is_from": "the Materials Project"}], "energy_above_that_mixture_meV_per_atom": 16}, "notes_on_the_results": {"notes": ["Through its 6 O, La shares edges with 6 La. Through its 6 O, Gd shares edges with 6 Gd. That count leaves out Cs.", "The formation energy is relative to bcc Cs, double hcp La, ferromagnetic hcp Gd and O₂ molecules."]}, "run_times": {"relaxation_and_ground_state": ["The learned potential PET-OMat, first guess at the structure, which DFT may not use (8 atoms): 8 s on 4 vCPUs (Intel Xeon).", "r²SCAN single point, 8 runs (spin-polarised): from 5 s (8 atoms, 72 k-points, light settings) to 23 s (8 atoms, 288 k-points) on 4 vCPUs, summing to 91 s.", "r²SCAN single point, 3 runs (spin-polarised): from 9 s to 23 s (both of those: 32 atoms, 24 k-points, light settings) on 16 vCPUs, summing to 43 s.", "r²SCAN relaxation (8 atoms, 98 k-points, spin-polarised, 6 steps): 11 s on 4 vCPUs (AMD EPYC).", "r²SCAN single point with band energies, 2 runs (16 atoms, 144 k-points, spin-polarised): 23 s (bands at 21 k-points) and 73 s (bands at 73 k-points) on 16 vCPUs (Intel Xeon).", "Together these used 44 vCPU-minutes."]}}